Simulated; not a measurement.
{"formula": "Sr2YVO6", "space_group": "C2/m", "property": "Bader charges", "method": {"name": "r²SCAN, with Bader's analysis of the density", "program": "our DFT code", "known_error": "In our tests on over 100 crystals, our DFT code's and VASP's mean charges of an element differed by 0.01 e in the median, and by about 0.3 e at most, in perchlorates, where our DFT code's match a calculation with all the electrons."}, "notes": ["A Bader charge is not an oxidation state: in a salt it's usually smaller, and in an alloy it also counts how the atoms share the space.", "Our own script averages the atoms' charges, and gives any maximum of the density on a bond between two like atoms of a non-metal or metalloid to those atoms.", "The remaining notes are on the crystal's structure and ground state.", "The gap in r²SCAN is typically 20 to 30% too narrow, by our tests."], "structure": {"cell": {"a": 9.828, "b": 5.697, "c": 5.76, "beta": 125.08}, "sites": [["Sr", "4i", 0.2473, 0, 0.7393], ["Y", "2a", 0, 0, 0], ["V", "2d", 0, 0.5, 0.5], ["O", "4i", 0.2721, 0, 0.201], ["O", "8j", 0.039, 0.2677, 0.3118]], "relaxed_in": "r²SCAN", "starting_structure": "a calculated one from the Alexandria database"}, "values": {"mean_charges_e": {"Sr": 1.62, "Y": 2.17, "V": 2.41, "O": -1.31}, "mean_basin_volumes_Å3": {"Sr": 16.4, "Y": 11.7, "V": 6.1, "O": 13.6}}, "ground_state": {"method": "r²SCAN", "program": "our DFT code", "energy_above_hull_meV_per_atom": 117, "magnetic_order": "none"}, "run_times": {"this_property": ["Our DFT code, r²SCAN single point with Bader charges (10 atoms, 300 k-points): 20 s on 4 vCPUs (AMD EPYC)."]}}